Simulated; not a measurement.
{"formula": "K3Cu2HP4O14", "space_group": "P-1", "property": "phonon spectrum", "method": {"name": "harmonic phonons by finite displacements in r²SCAN", "program": "Our DFT code for the forces and phonopy 4.13 for the dynamical matrices, with our own scripts for the force constants, their interpolation and the sums", "known_error": "In our tests of r²SCAN, 11 of 136 crystals with a measured structure had an imaginary mode, and in 7 crystals whose lowest mode was at 20i to 73i cm⁻¹, VASP's lay within 9 cm⁻¹ of it. Those tests had phonopy's usual interpolation, and not this one, which hasn't been tested against measurement. It's least sure for the softest sound waves, which it can make too stiff or too soft, above all in layers, chains or molecules."}, "notes": ["The force constants are from frozen waves at 8 distinct wavevectors, on a superlattice that is at least 10 Å across.", "The LO–TO splitting is from Born charges and ε∞ found by perturbation theory in our DFT code with PBEsol+U, on the crystal as relaxed in PBEsol+U, with a U of 7 eV on Cu, so the longitudinal modes and the highest frequency are less sure than the rest.", "The optical frequencies at Γ are without the shift of the longitudinal modes.", "The zone's boundary is listed only where a wave doubles the cell.", "A negative frequency is an imaginary one.", "Wavevectors q are in the reciprocal axes of the conventional cell.", "The remaining notes are on the crystal's structure and ground state.", "r²SCAN can choose the wrong magnetic order, or give one to a crystal that really has none."], "caution": "Some of these results are doubtful; see the notes after them.", "values": {"has_imaginary_modes": true, "most_imaginary_frequency_cm-1": -308, "most_imaginary_at": "q = (1/2, 0, 0)", "highest_frequency_cm-1": 1424, "optical_frequencies_at_gamma_cm-1": [-180, 45, 66, 67, 75, 85, 97, 98, 112, 113, 113, 116, 132, 136, 142, 147, 148, 175, 176, 180, 194, 221, 224, 240, 248, 255, 256, 283, 286, 307, 328, 331, 346, 359, 363, 375, 420, 467, 471, 486, 489, 502, 503, 536, 548, 556, 591, 614, 615, 675, 679, 765, 777, 897, 902, 972, 981, 1019, 1020, 1025, 1038, 1093, 1097, 1143, 1147, 1175, 1224, 1258, 1420], "highest_longitudinal_frequency_at_gamma_cm-1": 1424, "frequencies_at_zone_boundary_cm-1": {"q = (1/2, 0, 0)": [-308, 61, 66, 68, 82, 82, 92, 102, 107, 110, 113, 124, 127, 131, 139, 145, 151, 159, 173, 176, 181, 184, 190, 199, 224, 228, 232, 237, 263, 287, 289, 297, 313, 316, 319, 333, 342, 391, 408, 439, 459, 466, 484, 485, 509, 513, 533, 555, 565, 567, 581, 607, 662, 665, 766, 777, 877, 886, 960, 968, 1015, 1030, 1061, 1072, 1128, 1139, 1151, 1175, 1183, 1241, 1294, 1420], "q = (1/2, 0, 1/2)": [-300, 58, 59, 67, 83, 86, 102, 103, 106, 106, 111, 122, 128, 132, 137, 147, 153, 161, 167, 180, 181, 184, 186, 202, 222, 228, 233, 240, 262, 285, 294, 297, 314, 315, 318, 335, 341, 392, 406, 439, 462, 464, 483, 486, 506, 516, 539, 548, 563, 564, 592, 601, 663, 665, 772, 772, 874, 889, 961, 967, 1015, 1030, 1061, 1072, 1131, 1135, 1154, 1174, 1184, 1241, 1294, 1420], "q = (1/2, 1/2, 0)": [-287, 52, 61, 66, 90, 101, 102, 105, 105, 109, 121, 128, 128, 133, 145, 146, 156, 166, 168, 176, 181, 186, 193, 201, 226, 227, 228, 244, 265, 289, 289, 291, 313, 318, 321, 331, 343, 391, 408, 442, 458, 462, 484, 487, 506, 515, 528, 556, 562, 562, 587, 607, 664, 677, 769, 778, 875, 893, 960, 968, 1011, 1025, 1059, 1070, 1136, 1138, 1146, 1180, 1188, 1245, 1304, 1420], "q = (1/2, 1/2, 1/2)": [-281, 53, 62, 69, 94, 97, 99, 101, 109, 111, 121, 122, 129, 131, 143, 149, 160, 168, 168, 171, 181, 188, 189, 204, 224, 225, 230, 246, 264, 284, 292, 293, 314, 319, 320, 339, 340, 392, 406, 442, 460, 460, 482, 488, 507, 515, 531, 542, 562, 564, 597, 601, 664, 677, 774, 775, 871, 895, 961, 967, 1011, 1025, 1059, 1070, 1135, 1138, 1150, 1173, 1194, 1245, 1304, 1420], "q = (0, 1/2, 0)": [-242, 41, 57, 63, 65, 75, 75, 86, 90, 93, 112, 113, 115, 128, 136, 138, 142, 147, 150, 155, 160, 179, 187, 194, 210, 233, 234, 247, 252, 259, 300, 303, 307, 324, 327, 352, 361, 363, 367, 421, 464, 470, 494, 498, 501, 501, 533, 549, 557, 580, 596, 611, 666, 670, 778, 780, 887, 908, 971, 978, 1019, 1022, 1034, 1043, 1094, 1098, 1153, 1187, 1207, 1238, 1265, 1419], "q = (0, 1/2, 1/2)": [-234, 41, 48, 60, 73, 74, 78, 83, 95, 97, 105, 114, 116, 127, 135, 137, 143, 145, 150, 160, 161, 184, 191, 196, 202, 233, 234, 247, 252, 259, 301, 304, 312, 325, 327, 354, 359, 363, 367, 420, 466, 468, 493, 497, 499, 504, 539, 550, 556, 564, 605, 609, 666, 670, 776, 786, 882, 910, 971, 979, 1018, 1022, 1033, 1044, 1094, 1098, 1157, 1179, 1210, 1238, 1265, 1419], "q = (0, 0, 1/2)": [-42, 26, 29, 40, 46, 53, 56, 83, 88, 95, 108, 110, 112, 120, 129, 134, 135, 146, 156, 157, 174, 177, 183, 194, 222, 224, 246, 249, 255, 270, 289, 298, 324, 328, 345, 353, 363, 367, 420, 451, 470, 473, 489, 489, 499, 507, 549, 553, 591, 601, 613, 616, 675, 758, 775, 817, 902, 903, 973, 980, 1018, 1022, 1024, 1038, 1094, 1097, 1143, 1149, 1175, 1227, 1258, 1423]}, "dispersion_cm-1": {"(ζ, 0, 0)": {"ζ = 0": [-176, 0, 0, 0, 45, 66, 67, 76, 85, 97, 98, 112, 113, 116, 117, 132, 136, 144, 148, 148, 176, 178, 180, 201, 222, 223, 240, 248, 255, 257, 285, 286, 323, 328, 346, 351, 360, 363, 379, 420, 467, 474, 486, 491, 503, 503, 536, 548, 562, 591, 614, 615, 675, 684, 767, 777, 897, 902, 972, 981, 1019, 1024, 1038, 1043, 1097, 1135, 1143, 1175, 1175, 1229, 1268, 1421], "ζ = 1/4*": [-252, 46, 51, 63, 70, 79, 85, 94, 99, 103, 112, 119, 125, 130, 132, 141, 150, 152, 157, 164, 172, 177, 190, 197, 205, 212, 230, 238, 262, 271, 279, 304, 315, 322, 336, 342, 347, 383, 392, 429, 464, 471, 483, 486, 506, 508, 532, 553, 564, 578, 597, 610, 661, 674, 765, 777, 883, 894, 965, 974, 1018, 1033, 1047, 1063, 1124, 1137, 1151, 1162, 1184, 1236, 1282, 1420], "ζ = 1/2": [-308, 61, 66, 68, 82, 82, 92, 102, 107, 110, 113, 124, 127, 131, 139, 145, 151, 159, 173, 176, 181, 184, 190, 199, 224, 228, 232, 237, 263, 287, 289, 297, 313, 316, 319, 333, 342, 391, 408, 439, 459, 466, 484, 485, 509, 513, 533, 555, 565, 567, 581, 607, 662, 665, 766, 777, 877, 886, 960, 968, 1015, 1030, 1061, 1072, 1128, 1139, 1151, 1175, 1183, 1241, 1294, 1420]}, "(0, ζ, 0)": {"ζ = 0": [-147, 0, 0, 0, 45, 67, 71, 77, 85, 98, 98, 112, 113, 116, 120, 136, 138, 142, 147, 148, 176, 180, 193, 212, 222, 223, 248, 254, 255, 258, 286, 294, 308, 328, 338, 346, 359, 363, 376, 420, 467, 473, 486, 492, 502, 503, 536, 548, 556, 591, 615, 616, 675, 698, 774, 777, 902, 914, 974, 981, 1019, 1021, 1034, 1038, 1093, 1097, 1143, 1175, 1199, 1226, 1259, 1420], "ζ = 1/4*": [-195, 37, 42, 55, 60, 66, 78, 88, 91, 97, 105, 110, 116, 125, 127, 134, 138, 142, 148, 152, 165, 178, 197, 205, 221, 227, 230, 247, 253, 258, 294, 297, 308, 325, 328, 351, 358, 363, 369, 419, 466, 471, 490, 495, 502, 502, 534, 548, 556, 584, 602, 614, 664, 679, 777, 780, 894, 910, 972, 980, 1019, 1021, 1034, 1042, 1094, 1097, 1154, 1176, 1206, 1234, 1262, 1419], "ζ = 1/2": [-242, 41, 57, 63, 65, 75, 75, 86, 90, 93, 112, 113, 115, 128, 136, 138, 142, 147, 150, 155, 160, 179, 187, 194, 210, 233, 234, 247, 252, 259, 300, 303, 307, 324, 327, 352, 361, 363, 367, 421, 464, 470, 494, 498, 501, 501, 533, 549, 557, 580, 596, 611, 666, 670, 778, 780, 887, 908, 971, 978, 1019, 1022, 1034, 1043, 1094, 1098, 1153, 1187, 1207, 1238, 1265, 1419]}, "(0, 0, ζ)": {"ζ = 0": [-42, 0, 0, 0, 45, 67, 75, 85, 88, 98, 108, 112, 113, 116, 128, 132, 136, 143, 148, 159, 176, 180, 181, 197, 223, 223, 246, 248, 255, 273, 286, 299, 324, 328, 346, 352, 363, 366, 420, 451, 467, 475, 486, 491, 503, 503, 548, 555, 591, 599, 615, 615, 675, 757, 777, 817, 902, 902, 973, 981, 1019, 1020, 1025, 1038, 1094, 1097, 1143, 1148, 1175, 1226, 1258, 1424], "ζ = 1/4*": [-42, 14, 22, 27, 40, 61, 71, 83, 88, 95, 109, 111, 113, 118, 130, 133, 134, 146, 151, 158, 175, 178, 182, 195, 223, 224, 246, 248, 255, 271, 288, 299, 324, 328, 345, 352, 363, 367, 420, 451, 468, 474, 487, 490, 500, 506, 549, 554, 591, 600, 613, 616, 675, 757, 776, 817, 902, 903, 973, 981, 1018, 1021, 1024, 1038, 1094, 1097, 1143, 1148, 1175, 1226, 1258, 1424], "ζ = 1/2": [-42, 26, 29, 40, 46, 53, 56, 83, 88, 95, 108, 110, 112, 120, 129, 134, 135, 146, 156, 157, 174, 177, 183, 194, 222, 224, 246, 249, 255, 270, 289, 298, 324, 328, 345, 353, 363, 367, 420, 451, 470, 473, 489, 489, 499, 507, 549, 553, 591, 601, 613, 616, 675, 758, 775, 817, 902, 903, 973, 980, 1018, 1022, 1024, 1038, 1094, 1097, 1143, 1149, 1175, 1227, 1258, 1423]}}, "density_of_states": {"bin_width_cm-1": 100, "percent_of_modes": [10, 22, 11, 10, 8, 9, 5, 3, 2, 3, 6, 6, 3, 0, 1], "percent_imaginary": 1.4}, "mean_frequency_cm-1": null, "zero_point_energy_meV_per_atom": null, "vibrational_entropy_J_per_K_mol_atoms": null, "isochoric_heat_capacity_J_per_K_mol_atoms": null}, "structure": {"cell": {"a": 5.263, "b": 5.542, "c": 12.717, "alpha": 90.64, "beta": 100.43, "gamma": 117.07}, "sites": [["K", "1a", 0, 0, 0], ["K", "2i", 0.204, 0.852, 0.5637], ["Cu", "2i", 0.0249, 0.7676, 0.2798], ["H", "1e", 0.5, 0.5, 0], ["P", "2i", 0.412, 0.466, 0.3411], ["P", "2i", 0.4386, 0.7055, 0.1484], ["O", "2i", 0.2357, 0.1171, 0.8094], ["O", "2i", 0.2539, 0.378, 0.6232], ["O", "2i", 0.255, 0.8389, 0.1696], ["O", "2i", 0.2694, 0.6353, 0.3733], ["O", "2i", 0.2865, 0.1846, 0.3765], ["O", "2i", 0.3438, 0.4339, 0.2106], ["O", "2i", 0.3646, 0.6025, 0.0293]], "relaxed_in": "r²SCAN", "starting_structure": "a calculated one from the Materials Project"}, "ground_state": {"method": "r²SCAN", "program": "our DFT code", "energy_above_hull_meV_per_atom": 0, "magnetic_order": "antiferromagnetic"}, "notes_on_the_results": {"notes": ["For the interpolation, each force constant, apart from the dipoles' part, which is summed by Ewald's method, is shared among its pair's periodic images, with weights that fall as the seventh power of their distance, and the shares are then adjusted to meet Born and Huang's conditions of rotational invariance and zero stress. That leaves the modes at the superlattice's own wavevectors as they were calculated.", "There are imaginary modes at 8 of the 8 wavevectors that were calculated. The lowest calculated mode is 308i cm⁻¹ at q = (1/2, 0, 0). It has 49% of its kinetic energy on H, 22% on P and 21% on O. H moves furthest. So the crystal would distort at 0 K, unless zero-point motion prevents it. Heat can make such a structure stable, which harmonic phonons can't show.", "The sums over the modes don't count as values, since they need every mode to be real. With every imaginary mode, which is 1.4% of all, taken as a real one of the same size, the sums over the zone give a mean frequency of 483 cm⁻¹, a zero-point energy of 89.8 meV per atom, and at 298 K an entropy of 18.8 and a heat capacity of 16.5 J/(K·mol of atoms). The lowest gap in the spectrum runs from 516 to 527 cm⁻¹.", "The forces are those of its calculated antiferromagnetic order at 0 K.", "The dispersion's lines are in the reciprocal axes of the conventional cell, and run from Γ up to the wave that doubles the primitive cell. A point with * is interpolated, which is least sure for the lowest branches, and can make a real mode imaginary, or an imaginary one real. At ζ = 0 the longitudinal modes have their shift for that direction.", "The remaining notes are on the crystal's structure and ground state.", "Without a U, the gap in r²SCAN of a compound with moments on an open d shell can be several times too narrow."]}, "run_times": {"this_property": ["Our DFT code, r²SCAN single point, 344 runs (spin-polarised): from 27 s (48 atoms, 48 k-points) to 1.7 min (96 atoms, 24 k-points) on 16 vCPUs (AMD EPYC), summing to 6.5 h.", "Our DFT code, PBEsol+U single point, 3 runs (48 atoms, spin-polarised): from 13 s (20 k-points) to 48 s (72 k-points) on 16 vCPUs (AMD EPYC), summing to 80 s.", "Our DFT code, PBEsol+U search for the lowest filling of the orbitals (48 atoms, 4 k-points, spin-polarised, light settings): 27 s on 4 vCPUs (AMD EPYC).", "Our DFT code, PBEsol+U relaxation (48 atoms, 20 k-points, spin-polarised, 9 steps): 51 s on 16 vCPUs (AMD EPYC).", "Our DFT code, PBEsol+U single point with band energies, 2 runs (48 atoms, 72 k-points, spin-polarised): 56 s (bands at 16 k-points) and 1.8 min (bands at 80 k-points) on 16 vCPUs (AMD EPYC).", "Our DFT code, PBEsol+U DFPT permittivity and Born charges with their ground state (48 atoms, 30 k-points, further k-points of its own for the field's response, spin-polarised): 4.5 min on 16 vCPUs (AMD EPYC).", "phonopy, phonon spectrum and thermal properties from given force constants (24 atoms): 43 s on 4 vCPUs (Intel Xeon).", "phonopy, phonon spectrum and thermal properties from given force constants (24 atoms): 2.5 min on 1 vCPU (Intel Xeon).", "phonopy, phonon density of states from given force constants (24 atoms): 46 s on 1 vCPU (Intel Xeon).", "phonopy, phonon dispersion from given force constants (24 atoms): 1 s on 1 vCPU (Intel Xeon).", "Together these used 107 vCPU-hours."]}}